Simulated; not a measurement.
{"molecule": "SiMeCl", "what": "The cross section and rate for the ionisation of chloro(methyl)silicon by electrons, with its polarisability, in the gas", "formula": "CH3ClSi", "ligands": {"Me": "methyl"}, "about": "Each species is calculated as one molecule in vacuum, in its lowest form found. Molecules are chosen to fill series, and some have never been made.", "series": ["The ions of MMeCl, in the gas", "The ions of SiClX, in the gas", "The ions of SiMeX, in the gas", "The ions of SiHₙMeCl, in the gas", "The ions of SiMeₙCl, in the gas", "The ions of SiMe₂₋ₙClₙ, in the gas", "The ions of SiMeClₙ, in the gas"], "method": {"structure": "The lowest form found of the neutral, a singlet, from starts that the learned potential OrbMol-v2 proposed. It was relaxed in ωB97X-D3(BJ), in PySCF.", "cross_section": "The binary-encounter-Bethe (BEB) model of Kim and Rudd (Phys. Rev. A 50, 3954), a formula with no fitted constant, on the binding and kinetic energies of Hartree–Fock orbitals from PySCF 2.15.1. Those are in def2-TZVP. The level with the largest share (96%) of the orbital that ωB97X-D3(BJ)'s ion lacks is moved to ωB97M-V's vertical ionisation energy, as is any that lies above that, and the others keep Hartree–Fock's energies, which are often too deep. The rates depend strongly on those levels, so they're rougher than the peak. It's the total over all the ions that a collision gives, but leaves out excitation followed by autoionisation. Orbitals of like energies are listed together. Atoms beyond Ne have that basis uncontracted, and SBKJC core potentials, after Huo and Kim (Chem. Phys. Lett. 319, 576). Ionisation from those cores is left out.", "on_G₀W₀'s_levels": "The same sum, on ωB97X-D3(BJ)'s orbitals in that basis, with their binding energies from PySCF's G₀W₀ (density-fitted, by analytic continuation), and with no level moved. Each estimates a band of the photoelectron spectrum, without spin–orbit coupling, though beyond about 20 eV a real band often breaks up into satellites. Levels that DFT puts deeper than 40 eV only keep DFT's energies, and are marked so. A level's make-up is Löwdin's, in the free atoms' orbitals.", "dipole_and_polarisability": "ωB97M-V without its VV10 term, in PySCF, with all electrons in x2c-TZVPPall and diffuse functions. The polarisability is the electronic part alone, from the dipole in small static fields."}, "checks_against_measurements": ["On 13 measured peak cross sections of main-group molecules (etchants, CO2 and halides of Si, Ga, Ge and Sn), BEB on Hartree–Fock's levels is off by a mean of 1.54 Å² (20.6%), and it misses the limits that were set beforehand (20% in values, 50% in their differences, and 85% of those with the right sign). Its mean signed error is -9.8%, and its largest is 3.71 Å². Its differences between related molecules are 38% off, and 10 of the 11 that are clearly not zero have the right sign. On those 13, BEB on G₀W₀'s levels is off by 22.7%, and misses the limits too. On 7 more (alcohols, oxides of nitrogen and C2H2), which are too few to judge, the two are off by 12.5% and 20.6%, or 16.1% and 19.5% with a rough value for SiMe4.", "The rates, and the cross sections away from the peak, aren't checked.", "On 240 measured photoelectron bands up to 20 eV, of 50 small closed-shell molecules with no metal (matched in order), G₀W₀ is off by a mean of 0.24 eV (1.6%) and at most 1.0 eV, which passes the limit of 3% that was set beforehand. On 58 measured first bands of closed shells, many with heavy atoms, G₀W₀ is off by a mean of 0.15 eV (1.3%) and at most 0.5 eV, which passes the limit of 3% that was set beforehand. Radicals' aren't checked.", "On 16 measured polarisabilities (of hydrides, halides, three metallocenes and OsO4), ωB97M-V is off by a mean of 0.31 Å³ (3.6%), which passes the limit of 6% that was set beforehand, as do its trends. It had no case like this one, so this counts as unchecked."], "vertical_ionisation_energy_eV": {"ωB97M-V": 8.96, "PBE0-D3(BJ)": 8.82, "r²SCAN-D4": 8.71, "B2GP-PLYP-D3(BJ)": 8.89, "CCSD(T)": 9.05}, "Hartree–Fock_orbitals_[binding_eV,kinetic_eV,electrons]": [[9.1, 17.9, 2, "moved to the ionisation energy"], [12.5, 23.8, 2], [12.8, 22.1, 2], [13.6, 23.5, 2], [15.6, 24.4, 4], [17.4, 17.4, 2], [26.0, 31.5, 2], [29.7, 14.0, 2], [305.2, 435.9, 2]], "BEB_cross_section_Å²": {"10 eV": 0.248, "12 eV": 0.722, "15 eV": 1.83, "20 eV": 4.17, "30 eV": 7.2, "50 eV": 9.37, "70 eV": 9.6, "100 eV": 9.06, "200 eV": 6.86, "500 eV": 3.87, "1000 eV": 2.31}, "its_peak": {"eV": 64, "Å²": 9.62}, "BEB_rate_coefficient_for_Maxwellian_electrons_m³_per_s": {"kT = 2 eV": {"value": 3.8e-16, "with_the_methods'_highest_and_lowest_ionisation_energies": [3.6e-16, 4.4e-16]}, "kT = 3 eV": {"value": 2.7e-15, "with_the_methods'_highest_and_lowest_ionisation_energies": [2.6e-15, 2.9e-15]}, "kT = 5 eV": {"value": 1.6e-14, "with_the_methods'_highest_and_lowest_ionisation_energies": [1.5e-14, 1.6e-14]}, "kT = 10 eV": {"value": 7.4e-14, "with_the_methods'_highest_and_lowest_ionisation_energies": [7.3e-14, 7.6e-14]}}, "on_G₀W₀'s_levels": {"G₀W₀_levels_[binding_eV,kinetic_eV,electrons,make-up]": [[9.1, 19.5, 2, "37% Si 3p, 27% Si 3s"], [11.9, 23.8, 2, "77% Cl 3p"], [12.2, 22.3, 2, "90% Cl 3p"], [12.9, 23.6, 2, "51% Cl 3p, 28% C 2p"], [14.7, 24.6, 4, "56% C 2p, 34% H 1s"], [16.3, 17.2, 2, "35% Si 3s, 32% Cl 3p"], [22.9, 32.0, 2, "50% C 2s, 35% H 1s"], [25.1, 14.0, 2, "81% Cl 3s"], [279.2, 435.4, 2, "99% C 1s", "DFT's"]], "BEB_cross_section_Å²": {"10 eV": 0.195, "12 eV": 0.645, "15 eV": 2.0, "20 eV": 4.61, "30 eV": 7.91, "50 eV": 10.2, "70 eV": 10.4, "100 eV": 9.74, "200 eV": 7.34, "500 eV": 4.13, "1000 eV": 2.46}, "its_peak": {"eV": 64, "Å²": 10.4}, "BEB_rate_coefficient_for_Maxwellian_electrons_m³_per_s": {"kT = 2 eV": 3.8e-16, "kT = 3 eV": 2.8e-15, "kT = 5 eV": 1.7e-14, "kT = 10 eV": 8.1e-14}, "agreement": "Its first level, at 9.11 eV, is 2% above ωB97M-V's vertical ionisation energy. Its peak is 8% above that on Hartree–Fock's levels, and its rate at kT = 3 eV is 5% above theirs."}, "in_ωB97M-V": {"dipole_moment_D": 1.75, "mean_polarisability_Å³": 8.86}, "atoms_in_ωB97X-D3(BJ)_Å": "Si 0.000 0.000 0.000; C 1.731 0.565 -0.488; H 2.480 -0.095 -0.034; H 1.868 0.569 -1.572; H 1.920 1.571 -0.098; Cl 0.218 0.158 2.071", "run_times": ["ωB97X-D3(BJ) relaxations of a neutral species, with its vibrations, and its single points in four functionals and with spin–orbit coupling, and its ions at that structure, its Hartree–Fock orbitals and its dipole in small fields, in PySCF (6 atoms): 176 s on 4 vCPUs (AMD EPYC).", "ωB97X-D3(BJ) single points of a neutral and its cation, with the neutral's Hartree–Fock orbitals and G0W0 levels, in PySCF (6 atoms): 16 s on 4 vCPUs (AMD EPYC)."]}